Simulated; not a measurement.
{"formula": "Rb5AuSb2", "space_group": "R-3m", "property": "electric field gradients and quadrupole couplings", "method": {"name": "r²SCAN+rVV10", "program": "dft", "known_error": "These runs use's own PAW data, which differ from the ground state's."}, "notes": ["The gradients are for atoms at rest. Vzz is the tensor's principal value of largest size. A coupling is the size of eQVzz/h, for the isotope's tabulated quadrupole moment Q (Stone, IAEA, INDC(NDS)-0833, 2021). A site's number counts its element's sites in the structure's order.", "Spin–orbit coupling is left out, which can move the gradients at and beside Au and Sb. In our tests it moved some heavy elements' by next to nothing, and Bi's in Bi₂Se₃ by over half.", "The remaining notes are on the crystal's structure and ground state.", "The gap in r²SCAN+rVV10 is typically 20 to 30% too narrow, by our tests."], "structure": {"cell": {"a": 6.137, "c": 29.273}, "sites": [["Rb", "3a", 0, 0, 0], ["Rb", "6c", 0, 0, 0.1365], ["Rb", "6c", 0, 0, 0.2837], ["Au", "3b", 0, 0, 0.5], ["Sb", "6c", 0, 0, 0.4096]], "relaxed_in": "r²SCAN+rVV10", "starting_structure": "a calculated one from the Alexandria database"}, "values": {"sites": {"Rb1": {"Vzz_1e21_V_per_m2": 0.005, "asymmetry": 0.0, "isotope": "87Rb", "quadrupole_coupling_size_MHz": 0.017, "highest_NQR_line_MHz": 0.008}, "Rb2": {"Vzz_1e21_V_per_m2": 4.76, "asymmetry": 0.0, "isotope": "87Rb", "quadrupole_coupling_size_MHz": 15.4, "highest_NQR_line_MHz": 7.68}, "Rb3": {"Vzz_1e21_V_per_m2": 3.39, "asymmetry": 0.0, "isotope": "87Rb", "quadrupole_coupling_size_MHz": 11.0, "highest_NQR_line_MHz": 5.48}, "Au": {"Vzz_1e21_V_per_m2": -50.9, "asymmetry": 0.0, "Vzz_axis": "along c (towards a neighbouring Sb)", "isotope": "197Au", "quadrupole_coupling_size_MHz": 673, "highest_NQR_line_MHz": 336}, "Sb": {"Vzz_1e21_V_per_m2": 11.4, "asymmetry": 0.0, "isotope": "121Sb", "quadrupole_coupling_size_MHz": 150, "highest_NQR_line_MHz": 45.0}}}, "ground_state": {"method": "r²SCAN+rVV10", "program": "dft", "energy_above_hull_meV_per_atom": 0, "magnetic_order": "none"}, "notes_on_the_results": {"notes": ["By Löwdin's projections in the DFT code, Au's d orbitals hold 9.79 electrons, and dxy + dx²−y² − (dxz + dyz)/2 − dz² is +0.15, with z along the axis of Vzz. These counts move charge from anions to cations, so they compare only between sites with like neighbours, and to about 0.03 electron. A positive imbalance makes Vzz more positive, but uneven p orbitals, which aren't counted, often outweigh it.", "The gradient at Au is less sure than the known error says. Those of linear gold(I) were 11 to 38% too small, and those of square-planar gold(III) up to 1.9 mm/s off, most of all where the measured one is near zero."]}, "run_times": {"this_property": ["r²SCAN+rVV10 single point with electric field gradients (8 atoms, 108 k-points): 16 s on 4 vCPUs (Intel Xeon).", "r²SCAN+rVV10 single point (8 atoms, 108 k-points): 17 s on 4 vCPUs (AMD EPYC).", "Together these used 2.2 vCPU-minutes."]}}